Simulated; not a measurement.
{"formula": "Sc2MoRh9", "space_group": "P4/mmm", "property": "orbital make-up of the electronic states", "method": {"name": "r²SCAN, with Löwdin's projections of the states", "program": "our DFT code", "known_error": "In our tests on 61 crystals, our DFT code and VASP agreed within 0.05 eV on a centre and 1 point on a share nine times in ten, but another choice of orbitals often changes a share by 10 to 60% of itself, and typically moves a centre by 0.1 eV, or by 0.3 for an early metal's d and 0.7 for a metal's p."}, "notes": ["Our DFT code projects the states on free atoms' orbitals, made orthogonal by Löwdin's method, and our own script averages over energy, so counts and shares are approximate.", "A shell's centre is the mean energy of the middle 80% of its filled states, over all its element's atoms, and its marks are the means around their 10% and 90% points. Its count includes its share of the bonds, so a formally empty shell has one too.", "Energies are from the Fermi level, and states are counted down to −12 eV, or −17 for Sc 3d and Mo 4d. A shell may have gaps between its marks, so its centre is a mean and needn't be a level. Weight in a distant band can pull a mark far out, and the centre too.", "Densities of states are of both spins, and are converged to about 5%, except beside narrow peaks and in dips. Those at the Fermi level are averaged over about 0.1 eV, so beside a steep edge they take in its tail.", "The rest of the states lies in shells that aren't named, such as most elements' outer s, or in no orbital, as between the atoms. Most metals' empty p shells aren't projected on, so their neighbours' counts and shares take in part of that weight.", "The d shell of Sc is wide enough to take in part of the neighbours' states, so its weight in the filled states and at the Fermi level can be too high."], "structure": {"cell": {"a": 3.866, "c": 11.674}, "sites": [["Sc", "2g", 0, 0, 0.3334], ["Mo", "1a", 0, 0, 0], ["Rh", "1c", 0.5, 0.5, 0], ["Rh", "2e", 0, 0.5, 0.5], ["Rh", "2h", 0.5, 0.5, 0.3301], ["Rh", "4i", 0, 0.5, 0.1578]], "relaxed_in": "r²SCAN", "starting_structure": "a calculated one from the Alexandria database"}, "values": {"filled_shells": {"Sc 3d": {"electrons_per_atom": 1.8, "centre_eV": -2.45, "lower_mark_eV": -4.5, "upper_mark_eV": -0.5}, "Mo 4d": {"electrons_per_atom": 5.0, "centre_eV": -3.35, "lower_mark_eV": -5.5, "upper_mark_eV": -0.7}, "Rh 4d": {"electrons_per_atom": 8.2, "centre_eV": -2.72, "lower_mark_eV": -4.8, "upper_mark_eV": -0.8}}, "states_at_the_fermi_level_per_eV_per_atom": 0.89, "mean_states_per_eV_per_atom_in_ranges_from_the_fermi_level": {"−1.5 to 0 eV": 1.27, "−0.3 to 0 eV": 0.92, "0 to 0.3 eV": 0.71, "0 to 1.5 eV": 0.67}, "shares_at_the_fermi_level_percent": {"Rh 4d": 63, "Sc 3d": 11, "Mo 4d": 8, "the rest": 18}, "states_at_the_fermi_level_per_eV_per_atom_of_its_element": {"Sc 3d": 0.56, "Mo 4d": 0.86, "Rh 4d": 0.75}}, "ground_state": {"method": "r²SCAN", "program": "our DFT code", "energy_above_hull_meV_per_atom": 15, "magnetic_order": "none"}, "notes_on_the_results": {"notes": ["Within 1.5 eV of the Fermi level the density of states, per eV and atom and averaged over about 0.1 eV, is highest (2.02) at −1.10 eV. Within 1.5 eV of the Fermi level it is lowest (0.44) at +1.25 eV."]}, "run_times": {"this_property": ["Our DFT code, r²SCAN single point with density of states (12 atoms, 243 k-points, 1,734-point k-mesh for the density of states): 25 s on 16 vCPUs (AMD EPYC)."]}}